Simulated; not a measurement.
{"formula": "CsBaSbSe4", "space_group": "P2_1/m", "property": "electric field gradients and quadrupole couplings", "method": {"name": "r²SCAN+rVV10", "program": "dft", "known_error": "In our tests on 74 crystals, 83 quadrupole couplings of various elements lay typically 10% from the measured ones, and within 25% four times in five, though small ones can be far off."}, "notes": ["The gradients are for atoms at rest. Vzz is the tensor's principal value of largest size. A coupling is the size of eQVzz/h, for the isotope's tabulated quadrupole moment Q (Stone, IAEA, INDC(NDS)-0833, 2021). A site's number counts its element's sites in the structure's order.", "Spin–orbit coupling is left out, which can move the gradients at and beside Sb. In our tests it moved some heavy elements' by next to nothing, and Bi's in Bi₂Se₃ by over half.", "The remaining notes are on the crystal's structure and ground state.", "The gap in r²SCAN+rVV10 is typically 20 to 30% too narrow, by our tests."], "caution": "Some of these results are doubtful; see the notes after them.", "structure": {"cell": {"a": 7.375, "b": 7.349, "c": 9.814, "beta": 108.27}, "sites": [["Cs", "2e", 0.2216, 0.25, 0.4295], ["Ba", "2e", 0.2648, 0.25, 0.949], ["Sb", "2e", 0.6977, 0.25, 0.805], ["Se", "2e", 0.8847, 0.25, 0.065], ["Se", "2e", 0.9014, 0.25, 0.648], ["Se", "4f", 0.481, 0.5162, 0.7622]], "relaxed_in": "r²SCAN+rVV10", "starting_structure": "a calculated one from the Alexandria database"}, "values": {"sites": {"Cs": {"Vzz_1e21_V_per_m2": -4.43, "asymmetry": 0.98, "isotope": "133Cs", "quadrupole_coupling_size_MHz": 0.367, "highest_NQR_line_MHz": 0.07}, "Ba": {"Vzz_1e21_V_per_m2": -5.48, "asymmetry": 0.45, "isotope": "137Ba", "quadrupole_coupling_size_MHz": 31.2, "highest_NQR_line_MHz": 16.1}, "Sb": {"Vzz_1e21_V_per_m2": 2.77, "asymmetry": 0.42, "Vzz_axis": "towards a neighbouring Se", "isotope": "121Sb", "quadrupole_coupling_size_MHz": 36.4, "highest_NQR_line_MHz": 10.6}, "Se1": {"Vzz_1e21_V_per_m2": 42.3, "asymmetry": 0.02}, "Se2": {"Vzz_1e21_V_per_m2": 46.3, "asymmetry": 0.03}, "Se3": {"Vzz_1e21_V_per_m2": 44.7, "asymmetry": 0.02}}}, "ground_state": {"method": "r²SCAN+rVV10", "program": "dft", "energy_above_hull_meV_per_atom": 5, "magnetic_order": "none"}, "notes_on_the_results": {"notes": ["By Löwdin's projections, Sb's p orbital along the axis of Vzz holds 0.87 electrons, and the two across it 0.88 each on average. These counts move charge from anions to cations, so they compare only between sites with like neighbours, and to about 0.03 electron. In our tests an imbalance of under 0.2 electron followed the gradient poorly.", "Where the asymmetry is near 1, Vzz's sign and axis say little."]}, "run_times": {"this_property": ["r²SCAN+rVV10 single point with electric field gradients (14 atoms, 80 k-points): 27 s on 16 vCPUs (Intel Xeon).", "r²SCAN+rVV10 single point (14 atoms, 80 k-points): 35 s on 16 vCPUs (Intel Xeon).", "Together these used 17 vCPU-minutes."]}}